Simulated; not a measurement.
{"formula": "Rb2Pb2Ge2O7", "space_group": "P-3m1", "property": "Bader charges", "method": {"name": "r²SCAN, with Bader's analysis of the density", "program": "our DFT code", "known_error": "In our tests on over 100 crystals, our DFT code's and VASP's mean charges of an element differed by 0.01 e in the median, and by about 0.3 e at most, in perchlorates, where our DFT code's match a calculation with all the electrons."}, "notes": ["Sites are numbered by element in the order of the structure's list, and are given only where an element's atoms differ by 0.05 e or more.", "A Bader charge is not an oxidation state: in a salt it's usually smaller, and in an alloy it also counts how the atoms share the space.", "Our own script averages the atoms' charges, and gives any maximum of the density on a bond between two like atoms of a non-metal or metalloid to those atoms.", "The values leave out spin–orbit coupling.", "The remaining notes are on the crystal's structure and ground state.", "The gap in r²SCAN is typically 20 to 30% too narrow, by our tests."], "values": {"mean_charges_e": {"Rb": 0.87, "Pb": 1.25, "Ge": 2.46, "O": -1.31}, "charges_of_unlike_sites_e": {"O1": -1.4, "O2": -1.29}, "mean_basin_volumes_Å3": {"Rb": 25.1, "Pb": 28.3, "Ge": 8.2, "O": 16.9}}, "structure": {"cell": {"a": 5.859, "c": 8.13}, "sites": [["Rb", "2d", "1/3", "2/3", 0.4134], ["Pb", "2d", "1/3", "2/3", 0.8822], ["Ge", "2c", 0, 0, 0.2188], ["O", "1a", 0, 0, 0], ["O", "6i", 0.1634, 0.8366, 0.7143]], "relaxed_in": "r²SCAN", "starting_structure": "a calculated one, made by putting other elements into a structure from the Materials Project or the Crystallography Open Database and relaxing it with the learned potential PET-OMat"}, "ground_state": {"method": "r²SCAN", "program": "our DFT code", "energy_above_hull_meV_per_atom": 0, "magnetic_order": "none"}, "run_times": {"this_property": ["Our DFT code, r²SCAN single point with Bader charges (13 atoms, 240 k-points): 23 s on 4 vCPUs (Intel Xeon)."]}}